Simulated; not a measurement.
{"formula": "CsNa3(NO3)4", "space_group": "R32", "property": "Bader charges", "method": {"name": "r²SCAN, with Bader's analysis of the density", "program": "our DFT code", "known_error": "In our tests on over 100 crystals, our DFT code's and VASP's mean charges of an element differed by 0.01 e in the median, and by about 0.3 e at most, in perchlorates, where our DFT code's match a calculation with all the electrons."}, "notes": ["A Bader charge is not an oxidation state: in a salt it's usually smaller, and in an alloy it also counts how the atoms share the space.", "Our own script averages the atoms' charges, and gives any maximum of the density on a bond between two like atoms of a non-metal or metalloid to those atoms.", "The remaining notes are on the crystal's structure and ground state.", "The gap in r²SCAN is typically 20 to 30% too narrow, by our tests."], "values": {"mean_charges_e": {"Cs": 0.92, "Na": 0.91, "N": 0.9, "O": -0.6}, "mean_basin_volumes_Å3": {"Cs": 33.2, "Na": 8.8, "N": 6.1, "O": 17.2}}, "structure": {"cell": {"a": 10.403, "c": 9.323}, "sites": [["Cs", "3a", 0, 0, 0], ["Na", "9d", 0.5365, 0, 0], ["N", "3b", 0, 0, 0.5], ["N", "9e", 0.4685, 0, 0.5], ["O", "9e", 0.5901, 0, 0.5], ["O", "9e", 0.8795, 0, 0.5], ["O", "18f", 0.0208, 0.2221, 0.7888]], "relaxed_in": "r²SCAN", "starting_structure": "a calculated one from the Alexandria database"}, "ground_state": {"method": "r²SCAN", "program": "our DFT code", "energy_above_hull_meV_per_atom": 35, "magnetic_order": "none"}, "run_times": {"this_property": ["Our DFT code, r²SCAN single point with Bader charges (20 atoms, 144 k-points): 29 s on 4 vCPUs (Intel Xeon)."]}}